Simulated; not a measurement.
{"formula": "Zr3GeN", "space_group": "Cmcm", "property": "surface energy and work function", "of": {"face": "(1 3 0)", "termination": "Ge, with Zr at 0.17 Å beneath it as cut"}, "method": {"name": "r²SCAN on a slab", "program": "dft", "known_error": "In our r²SCAN tests, work functions were 0.2 eV too low on average and up to 0.7 (37 faces of 16 crystals), and five elements' mean surface energies within 21% of measurement; compounds' are untested."}, "notes": ["The surface stress is rough: in our test on one face of a metal, it went from 0.8 to 1.9 N/m with the mesh and the thickness.", "The cut breaks 27.2 Zr–Zr (3.03 to 3.50 Å), 9.1 Zr–Ge (2.74 to 2.81 Å) and 6.0 Zr–N (2.31 Å) bonds per nm², for the two new faces together.", "The slab is bare and stoichiometric. A learned potential (PET-OMat) chose its cut and starting positions, from which r²SCAN relaxed it. A reconstruction may have been missed, and no other thickness was tried."], "structure": {"cell": {"a": 3.501, "b": 11.17, "c": 8.637}, "sites": [["Zr", "4c", 0, 0.0583, 0.25], ["Zr", "8f", 0, 0.3706, 0.052], ["Ge", "4c", 0, 0.7475, 0.25], ["N", "4a", 0, 0, 0]], "relaxed_in": "r²SCAN", "starting_structure": "a calculated one from the Alexandria database", "slab": {"atoms": 50, "thickness_A": 12.8, "surface_cell": {"a": 7.67, "b": 8.64, "gamma": 90.0}}}, "values": {"surface_energy_J_per_m2": 1.62, "work_function_eV": 3.77, "tensile_surface_stress_averaged_over_directions_N_per_m": 2.1, "outer_atoms_move_out_from_slab_middle_A": {"Ge": 0.12}}, "ground_state": {"method": "r²SCAN", "program": "dft", "energy_above_hull_meV_per_atom": 0, "magnetic_order": "none"}, "run_times": {"this_property": ["The learned potential PET-OMat, first guess at the structure, which DFT may not use (10 atoms): 10 s on 4 vCPUs (AMD EPYC).", "The learned potential PET-OMat, screening and relaxations of candidate slabs, 3 runs (at most 112 atoms): from 21 s (1 face) to 2.6 min (13 faces) on 16 vCPUs, summing to 3.4 min.", "r²SCAN relaxation in a fixed cell (50 atoms, 25 k-points, cell with vacuum, 6 steps): 50 s on 16 vCPUs (AMD EPYC).", "r²SCAN single point, 3 runs: from 80 s (10 atoms, 1,456 k-points) to 6.0 min (50 atoms, 56 k-points, cell with vacuum) on 4 vCPUs (Intel Xeon), summing to 9.0 min.", "r²SCAN relaxation in a fixed cell, 2 runs (cell with vacuum, 6 steps): 59 s (20 atoms, 121 k-points) and 60 s (60 atoms, 20 k-points) on 16 vCPUs (AMD EPYC).", "r²SCAN single point, 3 runs: from 45 s (60 atoms, 35 k-points, cell with vacuum) to 55 s (20 atoms, 256 k-points, cell with vacuum) on 16 vCPUs (AMD EPYC), summing to 2.5 min.", "Together these used 2.9 vCPU-hours.", "These runs were for 3 cuts of its faces together."]}}